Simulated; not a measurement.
{"formula": "Na2S", "space_group": "Pnma", "property": "refractive index and optical absorption", "method": {"name": "r²SCAN by independent particles, moved to HSE06's gap, without excitons, local fields, phonons or spin–orbit coupling", "program": "dft", "known_error": "In our tests on 54 crystals with direct gaps over 1.2 eV, it missed the refractive index measured below the gap by 3% on average, while Abbe numbers were about a quarter too high, and absorption near the edge was often only half the measured."}, "notes": ["The onsets share the error of HSE06's gap. In our tests on 150 semiconductors to which it gave 1 to 4 eV, HSE06 missed the measured gap by 0.3 eV on average, and was up to about 1 eV too narrow in ionic ones.", "The remaining notes are on the crystal's structure and ground state.", "A real form can lie above another if it is made at high pressure or temperature. DFT can also misrank two forms, as r²SCAN puts rutile above anatase, and hcp Co above bcc.", "The gap in r²SCAN is typically 20 to 30% too narrow, by our tests."], "values": {"refractive_index_at_long_wavelengths": 1.9, "electronic_permittivity": 3.62, "refractive_index_at_589_nm": 1.99, "refractive_index_at_589_nm_by_polarisation": {"along a": 1.99, "along b": 1.98, "along c": 1.99}, "birefringence_at_long_wavelengths": 0.009, "birefringence_at_589_nm": 0.009, "abbe_number": 15, "onset_of_direct_absorption_at_1_per_μm_eV": 3.31, "onset_above_band_gap_eV": 0.08, "onset_of_direct_absorption_at_10_per_μm_eV": 4.17, "direct_absorption_at_589_nm_per_μm": 0, "efficiency_of_an_ideal_solar_cell_0.5_μm_thick_by_direct_absorption_percent": 2.2}, "structure": {"cell": {"a": 7.097, "b": 4.29, "c": 8.327}, "sites": [["Na", "4c", 0.0233, 0.25, 0.1688], ["Na", "4c", 0.1454, 0.25, 0.5723], ["S", "4c", 0.2536, 0.25, 0.8868]], "relaxed_in": "r²SCAN", "starting_structure": "a calculated one from the Materials Project"}, "ground_state": {"method": "r²SCAN", "program": "dft", "energy_above_hull_meV_per_atom": 35, "magnetic_order": "none"}, "notes_on_the_results": {"notes": ["Every transition is moved up by 0.34 eV, which makes the least direct gap 3.23 eV, as in HSE06. That is also its band gap.", "The transition across r²SCAN's least direct gap, at Γ, is allowed: its Kane energy 2|p|²/m is 2.49 eV, as a mean over polarisations (7.5 along a, 0.00 along b and 0.00 along c). Another strong transition lies only 0.10 eV higher, and isn't counted.", "Some polarisation reaches 1 per μm at 3.24 eV, and at 3.47 eV all of them do, a spread of 0.22 eV. By axis, it is first reached at 3.24 eV along a, 3.34 eV along b and 3.47 eV along c.", "Up to 10 eV, the mean ε₂, smoothed, has peaks of 6.1 at 6.2 eV, 5.4 at 7.2 eV and 4.8 at 8.3 eV.", "The remaining notes are on the crystal's structure and ground state.", "The crystal lies 35 meV per atom above another structure of this formula, a measured one (COD 4344366) in space group Fm-3m."]}, "run_times": {"this_property": ["HSE06 single point with band energies (12 atoms, 54 k-points, bands at 6 k-points): 23 s on 16 vCPUs (AMD EPYC).", "r²SCAN single point with independent-particle optics, 2 runs (12 atoms, 60 k-points): 11 s (1 k-point for the optics, 23 empty bands) and 2.2 min (49 empty bands) on 4 vCPUs (AMD EPYC).", "Together these used 16 vCPU-minutes."]}}